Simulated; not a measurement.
{"formula": "Co2RhSe4", "space_group": "P-1", "property": "Bader charges", "method": {"name": "r²SCAN, with Bader's analysis of the density", "program": "our DFT code", "known_error": "In our tests on over 100 crystals, our DFT code's and VASP's mean charges of an element differed by 0.01 e in the median, and by about 0.3 e at most, in perchlorates, where our DFT code's match a calculation with all the electrons."}, "notes": ["A Bader charge is not an oxidation state: in a salt it's usually smaller, and in an alloy it also counts how the atoms share the space.", "Our own script averages the atoms' charges, and gives any maximum of the density on a bond between two like atoms of a non-metal or metalloid to those atoms.", "Electrons between the atoms, as in an electride, count as an atom's unless the density has a maximum there.", "The remaining notes are on the crystal's structure and ground state.", "Without a U, r²SCAN can turn an insulating sulfide or selenide with moments into a metal, as r²SCAN did GaV₄S₈ in our tests, though most such metals had no gap in HSE06 either.", "r²SCAN can give a metal moments that are too large, or that the real one lacks, and can choose the wrong order."], "values": {"mean_charges_e": {"Co": 0.59, "Rh": 0.3, "Se": -0.37}, "mean_basin_volumes_Å3": {"Co": 11.4, "Rh": 15.4, "Se": 21.1}}, "structure": {"cell": {"a": 3.82, "b": 5.992, "c": 6.03, "alpha": 66.06, "beta": 76.98, "gamma": 86.21}, "sites": [["Co", "2i", 0.3768, 0.3242, 0.4401], ["Rh", "1a", 0, 0, 0], ["Se", "2i", 0.0754, 0.4503, 0.7645], ["Se", "2i", 0.4044, 0.0279, 0.2637]], "relaxed_in": "r²SCAN", "starting_structure": "a calculated one from the Alexandria database"}, "ground_state": {"method": "r²SCAN", "program": "our DFT code", "energy_above_hull_meV_per_atom": 42, "magnetic_order": "antiferromagnetic"}, "run_times": {"this_property": ["Our DFT code, r²SCAN single point with Bader charges (14 atoms, 416 k-points, spin-polarised): 3.2 min on 16 vCPUs (AMD EPYC)."]}}